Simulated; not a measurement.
{"material": "amorphous Hf₇₆Sr₂₄ oxide", "family": "amorphous high-κ oxides", "design": {"base": "Hf", "second": "Sr", "second_percent": 24, "third": null, "third_percent": 0, "fourth": null, "fourth_percent": 0, "nitrogen": 0}, "nominal_atomic_percent": {"Hf": 27.54, "O": 63.77, "Sr": 8.7}, "method": "One cell of this glass, which learned potentials quenched from the melt and DFT then relaxed. One cell's values scatter about the glass's. Springs kept the hot anions from pairing. So fast a quench leaves more disorder than a real glass has, and the composition may really crystallise or unmix. VASP then calculated the cells in r²SCAN+rVV10 at one k-point, without spin. A cell counts as relaxed if no force is over 0.15 eV/Å. A learned potential proposes how the ions follow a strain or a field, and directions in which it slides are pinned. That can leave one cell's modulus a fifth too high. The moduli are Voigt's averages, an upper bound. Neighbours are counted within 1.32 times the cation's usual distance to its three nearest anions, and their means are over the cations. The mean bond length averages each kind of bond's median. The formation energy is from the elements' crystals and molecules, whose runs had their own cutoff and k-meshes, with no correction. The electrons' responses are plain r²SCAN's. The spectrum is of independent electrons on a finer mesh, with the empty bands raised by HSE06's shift. Tauc's line is fitted where α is 30,000 to 200,000 per cm, and no gap is given where it ends well below the cells' lowest transitions. The index is at 633 nm, from ε∞ in a finite field, with that spectrum's dispersion.", "check_against_measurements": {"summary": "Against measurements on dense films and bulk glasses of oxides and oxynitrides, this method's mean error, and its root-mean-square error in a change, were: density 1% low and 5% (45 cases); Young's modulus 18% low and 21% (29 cases); index 1% high and 3% (34 cases); dielectric constant κ 3% low and 37% (76 cases); Tauc gap 13% low and 23% (31 cases, and 1 with no value). Over amorphous materials of all sorts, they were 1% high and 2% for 50 bond lengths, and 1% high and 13% for 53 coordination numbers. No formation energy or thermal conductivity was compared.", "properties": {"density": {"bar": "met", "least_change_taken_as_resolved": "12%"}, "Young's modulus": {"bar": "missed, with an error in a change of 21% (23% among films), against a bar of 11% and 64% for predicting no change", "least_change_taken_as_resolved": "26%"}, "refractive index": {"bar": "missed, with an error in a change of 4.1% among films, against a bar of 3.5% and 19% for predicting no change", "least_change_taken_as_resolved": "7%"}, "dielectric constant κ": {"bar": "missed, with an error in a change of 37% (45% among films), against a bar of 15% and 90% for predicting no change", "least_change_taken_as_resolved": "57%"}, "Tauc gap": {"bar": "missed, with an error in a change of 23%, against a bar of 9% and 39% for predicting no change", "least_change_taken_as_resolved": "26%"}, "mean bond length": {"bar": "missed, with an error in a change of 2.7% among films, against a bar of 2% and 22% for predicting no change", "least_change_taken_as_resolved": "4%"}, "mean coordination number": {"bar": "missed, with an error in a change of 13% (15% among films), against a bar of 10% and 69% for predicting no change", "least_change_taken_as_resolved": "17%"}}}, "atoms_in_the_cell": {"Hf": 27, "O": 63, "Sr": 9}, "density_g_per_cm3": 8.314, "youngs_modulus_gpa": 118.909, "mean_coordination": 6.611, "mean_bond_length_angstrom": 2.251, "formation_energy_ev_per_atom": -3.674, "bulk_modulus_gpa": 105.396, "shear_modulus_gpa": 45.317, "failures": [], "structure_from_the_learned_potential": {"cubic_cell_side_angstrom": 11.036, "positions_angstrom": {"Hf": [[3.69, 4.494, 10.678], [10.741, 0.522, 7.08], [7.17, 2.951, 0.244], [8.033, 0.479, 9.455], [8.158, 10.561, 5.327], [3.779, 1.89, 1.438], [1.276, 1.16, 10.157], [2.709, 10.013, 7.312], [10.358, 9.462, 2.864], [1.008, 6.137, 9.317], [1.071, 3.704, 1.398], [4.837, 6.291, 8.016], [3.032, 7.13, 5.607], [6.325, 6.335, 10.884], [4.602, 0.421, 9.502], [10.958, 8.133, 6.618], [6.76, 3.476, 3.65], [10.191, 3.507, 9.145], [0.871, 6.775, 3.219], [4.692, 1.242, 4.767], [10.72, 9.377, 10.01], [2.822, 9.878, 3.174], [8.84, 6.205, 8.201], [1.28, 1.456, 4.443], [5.368, 9.262, 5.473], [4.852, 6.93, 2.583], [6.915, 8.701, 8.7]], "O": [[3.053, 0.896, 3.235], [6.786, 0.928, 5.08], [7.621, 4.916, 0.293], [6.9, 9.56, 6.874], [0.756, 10.873, 3.29], [1.295, 8.553, 2.505], [0.736, 7.669, 10.625], [4.416, 6.108, 0.737], [5.413, 4.924, 9.467], [8.717, 0.693, 7.291], [10.487, 7.511, 8.476], [8.961, 4.304, 7.657], [10.202, 0.413, 10.088], [2.85, 9.104, 4.988], [9.448, 6.776, 6.338], [1.646, 4.938, 10.857], [8.42, 2.61, 9.618], [7.921, 7.185, 9.829], [10.884, 2.896, 10.999], [8.914, 10.764, 3.385], [0.364, 2.005, 8.365], [0.946, 3.189, 3.417], [10.075, 5.404, 9.839], [5.811, 5.164, 3.211], [0.11, 5.379, 2.078], [4.354, 0.251, 0.445], [3.733, 5.432, 6.465], [8.74, 9.567, 9.115], [10.676, 1.896, 5.56], [5.026, 7.434, 4.569], [1.9, 7.964, 7.205], [7.155, 9.079, 4.44], [7.926, 2.888, 2.093], [3.083, 5.998, 9.144], [5.212, 3.087, 0.404], [6.558, 7.477, 1.55], [6.873, 6.607, 7.485], [2.892, 6.408, 3.532], [5.478, 3.106, 5.279], [6.173, 1.465, 8.828], [4.423, 8.053, 6.931], [3.084, 3.863, 1.646], [2.922, 2.271, 5.38], [0.487, 9.886, 8.062], [7.617, 0.886, 0.371], [6.359, 10.202, 9.848], [0.651, 4.64, 7.943], [5.199, 2.132, 2.914], [3.908, 9.697, 8.909], [10.07, 9.757, 5.779], [9.989, 7.57, 3.373], [9.876, 9.347, 0.967], [4.348, 10.904, 6.356], [0.915, 6.726, 5.243], [5.364, 7.604, 9.554], [1.486, 0.154, 6.089], [8.114, 4.221, 4.835], [4.872, 10.37, 3.81], [1.696, 1.647, 1.087], [1.42, 10.288, 10.626], [2.694, 0.742, 8.556], [3.061, 2.615, 10.1], [3.997, 8.706, 2.008]], "Sr": [[3.116, 8.416, 10.779], [3.574, 4.172, 4.105], [2.584, 3.118, 7.613], [9.723, 1.204, 1.499], [10.394, 4.37, 5.56], [7.194, 2.721, 6.985], [6.451, 10.125, 1.834], [9.442, 6.643, 0.83], [7.534, 6.659, 4.853]]}}, "structure_relaxed_by_dft": {"cubic_cell_side_angstrom": 10.973, "positions_angstrom": {"Hf": [[3.701, 4.443, 10.622], [10.674, 0.528, 7.043], [7.157, 2.933, 0.25], [7.987, 0.485, 9.384], [8.097, 10.575, 5.302], [3.755, 1.863, 1.433], [1.25, 1.132, 10.088], [2.685, 9.931, 7.281], [10.28, 9.385, 2.846], [1.05, 6.132, 9.185], [1.042, 3.672, 1.354], [4.835, 6.257, 7.971], [2.999, 7.058, 5.593], [6.314, 6.288, 10.837], [4.533, 0.483, 9.478], [10.887, 8.099, 6.566], [6.745, 3.354, 3.708], [10.142, 3.519, 9.093], [0.866, 6.717, 3.193], [4.624, 1.253, 4.785], [10.655, 9.288, 9.927], [2.803, 9.82, 3.178], [8.788, 6.202, 8.152], [1.231, 1.446, 4.407], [5.323, 9.196, 5.444], [4.839, 6.844, 2.593], [6.854, 8.678, 8.633]], "O": [[3.002, 0.898, 3.24], [6.825, 1.088, 4.905], [7.636, 4.885, 0.295], [6.838, 9.59, 6.82], [0.728, 10.801, 3.246], [1.281, 8.494, 2.508], [0.782, 7.608, 10.549], [4.396, 6.044, 0.743], [5.441, 4.875, 9.406], [8.637, 0.709, 7.238], [10.412, 7.513, 8.435], [8.911, 4.303, 7.618], [10.148, 0.39, 9.966], [2.832, 9.05, 5.013], [9.39, 6.761, 6.286], [1.635, 4.764, 10.646], [8.376, 2.599, 9.534], [7.877, 7.169, 9.794], [10.763, 2.845, 10.942], [8.844, 10.69, 3.339], [0.369, 2.028, 8.299], [0.866, 3.18, 3.383], [10.052, 5.409, 9.762], [5.798, 5.079, 3.22], [0.142, 5.375, 1.979], [4.349, 0.203, 0.495], [3.716, 5.382, 6.441], [8.685, 9.505, 9.011], [10.533, 1.847, 5.496], [5.001, 7.362, 4.57], [1.867, 7.815, 7.252], [7.099, 9.067, 4.409], [7.896, 2.852, 2.116], [3.117, 5.939, 9.101], [5.212, 3.09, 0.454], [6.559, 7.396, 1.595], [6.84, 6.638, 7.433], [2.872, 6.353, 3.524], [5.387, 3.094, 5.353], [6.11, 1.518, 8.816], [4.367, 8.018, 6.92], [3.045, 3.84, 1.621], [2.848, 2.288, 5.351], [0.507, 9.815, 7.983], [7.6, 0.882, 0.376], [6.309, 10.188, 9.763], [0.65, 4.653, 7.817], [5.111, 2.167, 2.943], [3.872, 9.662, 8.872], [9.992, 9.724, 5.718], [9.897, 7.482, 3.344], [9.806, 9.267, 0.938], [4.336, 10.866, 6.343], [0.898, 6.704, 5.215], [5.334, 7.557, 9.521], [1.463, 0.155, 6.03], [8.072, 4.205, 4.857], [4.829, 10.334, 3.807], [1.67, 1.631, 1.072], [1.408, 10.21, 10.566], [2.637, 0.735, 8.482], [3.181, 2.454, 10.097], [3.978, 8.624, 2.049]], "Sr": [[3.143, 8.389, 10.744], [3.577, 4.134, 4.064], [2.608, 3.13, 7.569], [9.674, 1.199, 1.537], [10.347, 4.335, 5.527], [7.142, 2.776, 7.003], [6.458, 10.068, 1.878], [9.389, 6.609, 0.825], [7.574, 6.64, 4.673]]}}, "run_times": ["melt and quench on the learned potential PET-MAD-S 1.6 (with VASP's single points, to correct its pressure), 6 runs (99 to 102 atoms): 6,601 to 10,725 s each on 4 vCPUs (AMD EPYC).", "r²SCAN+rVV10 relaxation in VASP, 6 runs (99 to 102 atoms): 475 to 1,347 s each on 16 vCPUs (AMD EPYC, Intel Xeon).", "r²SCAN response to a field in VASP, 4 runs (100 to 102 atoms): 1,695 to 5,933 s each on 16 vCPUs (AMD EPYC, Intel Xeon).", "r²SCAN+rVV10 force constants in VASP, 4 runs (100 to 102 atoms): 887 to 1,777 s each on 16 vCPUs (AMD EPYC, Intel Xeon).", "r²SCAN+rVV10 elastic constants in VASP, 6 runs (99 to 102 atoms): 912 to 1,689 s each on 16 vCPUs (AMD EPYC, Intel Xeon).", "HSE06 levels in VASP, 4 runs (100 to 102 atoms): 332 to 746 s each on 16 vCPUs (AMD EPYC).", "r²SCAN optical spectrum in VASP, 4 runs (100 to 102 atoms): 621 to 1,108 s each on 16 vCPUs (AMD EPYC)."]}